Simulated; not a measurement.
{"material": "amorphous Si₁₆As₅Te₅₆Se₂₃", "family": "selector and phase-change alloys", "design": {"base": "Te", "second": "Se", "second_percent": 23, "third": "As", "third_percent": 5, "fourth": "Si", "fourth_percent": 16}, "nominal_atomic_percent": {"As": 5.0, "Se": 23.0, "Si": 16.0, "Te": 56.0}, "method": "One cell of this glass, which learned potentials quenched from the melt and DFT then relaxed. One cell's values scatter about the glass's. The melts were cooled under a load, which was chosen to bring six trial glasses near their measured densities. So fast a quench leaves more disorder than a real glass has, and the composition may really crystallise or unmix. VASP then calculated the cells in r²SCAN+rVV10 at one k-point, without spin. A cell counts as relaxed if no force is over 0.15 eV/Å. A learned potential proposes how the ions follow a strain or a field, and directions in which it slides are pinned. That can leave one cell's modulus a fifth too high. The moduli are Voigt's averages, an upper bound. Neighbours are counted within 0.4 Å of the sum of their covalent radii but not across four-membered rings, and their means are over the atoms. The mean bond length averages each kind of bond's median. The formation energy is from the elements' crystals and molecules, whose runs had their own cutoff and k-meshes, with no correction. The electrons' responses are plain r²SCAN's. The spectrum is of independent electrons on a finer mesh, with the empty bands raised by HSE06's shift. Tauc's line is fitted where α is 100,000 to 400,000 per cm. The index is at 1550 nm, from that spectrum alone. The index leaves out the defects' absorption, below the Tauc gap or under 0.25 eV in r²SCAN. A nearly gapless cell's index can be a fifth from the others'.", "check_against_measurements": {"summary": "Against measurements on chalcogenide films and glasses, this method's mean error, and its root-mean-square error in a change, were: density 3% low and 4% (32 cases, and 1 with no value); Young's modulus 14% low and 20% (32 cases); index 7% high and 11% (18 cases); dielectric constant κ 4% high and 24% (8 cases, and 2 with no value); Tauc gap 22% low and 29% (27 cases). Over amorphous materials of all sorts, they were 1% high and 2% for 50 bond lengths, and 1% high and 13% for 53 coordination numbers. Between like materials the Tauc gap did no better than predicting no change. There were too few cases to judge dielectric constant κ. No formation energy or thermal conductivity was compared.", "properties": {"density": {"bar": "met", "least_change_taken_as_resolved": "10%"}, "Young's modulus": {"bar": "missed, with an error in a change of 20%, against a bar of 13% and 44% for predicting no change", "least_change_taken_as_resolved": "22%"}, "refractive index": {"bar": "missed, with an error in a change of 11%, against a bar of 3.5% and 22% for predicting no change", "least_change_taken_as_resolved": "13%"}, "mean bond length": {"bar": "missed, with an error in a change of 2.7% among films, against a bar of 2% and 22% for predicting no change", "least_change_taken_as_resolved": "4%"}, "mean coordination number": {"bar": "missed, with an error in a change of 13% (15% among films), against a bar of 10% and 69% for predicting no change", "least_change_taken_as_resolved": "17%"}}, "failed": {"Tauc gap, between like materials": "an error in a change of 29%, against a bar of 9% and 24% for predicting no change"}}, "atoms_in_the_cell": {"As": 4, "Se": 23, "Si": 16, "Te": 55}, "density_g_per_cm3": 4.679, "youngs_modulus_gpa": 16.102, "mean_coordination": 2.449, "mean_bond_length_angstrom": 2.548, "formation_energy_ev_per_atom": -0.07, "bulk_modulus_gpa": 13.153, "shear_modulus_gpa": 6.212, "failures": [], "structure_from_the_learned_potential": {"cubic_cell_side_angstrom": 14.956, "positions_angstrom": {"As": [[1.068, 1.662, 8.242], [13.976, 2.145, 9.733], [0.163, 3.652, 4.278], [7.288, 1.124, 4.533]], "Se": [[6.944, 3.275, 3.492], [5.363, 7.172, 7.296], [3.697, 5.598, 4.129], [4.606, 7.724, 12.764], [6.018, 8.193, 3.72], [4.949, 2.573, 13.512], [2.145, 5.417, 13.765], [3.251, 8.169, 1.254], [8.113, 5.66, 9.245], [6.876, 10.318, 11.832], [10.692, 2.985, 4.299], [6.832, 2.178, 10.479], [4.675, 10.605, 8.741], [8.254, 12.493, 14.603], [4.771, 11.13, 14.534], [3.164, 1.581, 9.669], [10.925, 9.839, 3.796], [7.416, 4.921, 12.911], [5.508, 5.52, 0.828], [4.386, 5.084, 10.536], [7.388, 8.594, 0.254], [11.027, 4.513, 11.417], [8.92, 5.539, 5.94]], "Si": [[11.729, 6.479, 12.426], [10.411, 3.867, 6.404], [5.817, 3.769, 11.767], [8.984, 5.564, 11.371], [6.451, 12.041, 13.282], [4.443, 7.465, 5.23], [4.672, 6.843, 2.476], [3.615, 3.634, 8.915], [7.557, 3.483, 8.762], [12.155, 11.666, 3.26], [8.919, 4.412, 3.92], [2.831, 3.262, 14.13], [3.872, 6.645, 14.623], [5.905, 9.356, 13.657], [8.732, 10.45, 0.586], [3.741, 8.732, 7.908]], "Te": [[9.565, 0.261, 1.704], [13.521, 14.884, 11.058], [7.992, 12.345, 6.767], [9.629, 7.873, 12.071], [8.731, 1.513, 14.417], [2.435, 13.999, 14.332], [0.712, 11.569, 13.734], [5.283, 11.62, 6.328], [13.544, 7.777, 11.244], [12.369, 0.667, 1.657], [12.463, 11.275, 7.369], [13.211, 5.396, 3.66], [12.578, 6.091, 14.758], [0.453, 6.892, 2.784], [5.617, 12.424, 3.223], [9.336, 2.035, 7.811], [11.451, 13.81, 4.347], [14.31, 9.126, 1.728], [5.38, 0.988, 6.457], [0.385, 9.775, 8.837], [14.863, 3.828, 11.524], [11.016, 0.655, 12.56], [2.704, 11.878, 3.115], [1.089, 1.762, 13.093], [14.942, 8.627, 13.545], [2.891, 13.487, 10.652], [14.47, 10.939, 4.068], [5.916, 0.09, 2.493], [11.025, 9.696, 14.853], [10.783, 10.003, 9.162], [5.549, 3.676, 7.077], [3.035, 2.783, 1.638], [13.848, 8.372, 6.893], [13.903, 1.813, 5.833], [12.163, 12.074, 0.722], [10.487, 4.326, 0.41], [10.918, 13.7, 7.633], [0.721, 13.649, 8.827], [2.333, 10.967, 11.535], [5.948, 14.19, 12.168], [12.473, 2.239, 14.302], [0.258, 2.636, 1.838], [14.57, 13.998, 5.191], [12.593, 4.481, 7.473], [1.602, 4.368, 7.705], [8.728, 10.963, 3.09], [11.789, 7.09, 8.266], [7.108, 13.393, 9.633], [2.076, 13.333, 6.364], [1.673, 14.132, 2.016], [8.595, 9.707, 7.534], [2.139, 7.757, 9.57], [2.557, 9.053, 5.688], [9.844, 13.551, 10.266], [9.17, 6.172, 2.224]]}}, "structure_relaxed_by_dft": {"cubic_cell_side_angstrom": 15.039, "positions_angstrom": {"As": [[1.204, 1.803, 8.042], [14.194, 2.485, 9.447], [0.177, 3.446, 4.085], [7.342, 1.11, 4.572]], "Se": [[6.967, 3.259, 3.532], [5.276, 7.101, 7.344], [3.662, 5.497, 4.14], [4.55, 7.841, 12.888], [5.972, 8.101, 3.772], [5.001, 2.675, 13.523], [2.148, 5.463, 13.773], [3.185, 8.116, 1.311], [8.055, 5.882, 9.315], [6.844, 10.417, 11.993], [10.652, 2.944, 4.392], [6.917, 2.267, 10.486], [4.623, 10.471, 8.856], [8.293, 12.453, 14.874], [4.764, 11.229, 14.714], [3.207, 1.735, 9.591], [10.973, 9.716, 3.912], [7.412, 5.015, 12.93], [5.471, 5.501, 0.799], [4.424, 5.18, 10.524], [7.298, 8.591, 0.34], [10.979, 4.597, 11.413], [8.929, 5.646, 5.9]], "Si": [[11.763, 6.546, 12.368], [10.523, 4.079, 6.393], [5.848, 3.847, 11.752], [8.971, 5.716, 11.407], [6.503, 12.114, 13.495], [4.385, 7.36, 5.263], [4.628, 6.77, 2.494], [3.746, 3.768, 8.833], [7.7, 3.661, 8.854], [12.156, 11.597, 3.402], [8.927, 4.403, 3.941], [2.848, 3.311, 14.083], [3.849, 6.677, 14.708], [5.868, 9.447, 13.82], [8.713, 10.381, 0.751], [3.639, 8.638, 7.97]], "Te": [[9.615, 0.288, 1.87], [13.679, 0.203, 10.696], [7.882, 12.403, 7.043], [9.64, 7.953, 12.284], [8.848, 1.934, 14.824], [2.52, 14.134, 14.572], [0.752, 12.238, 13.541], [5.196, 11.589, 6.551], [13.533, 7.852, 11.144], [12.451, 0.326, 1.698], [12.308, 11.544, 7.695], [13.256, 5.052, 3.305], [12.926, 6.107, 14.551], [0.368, 6.725, 2.677], [5.895, 12.485, 3.441], [9.753, 2.417, 8.158], [11.365, 13.769, 4.374], [14.422, 9.121, 1.879], [5.491, 1.048, 6.564], [0.352, 9.942, 8.902], [0.087, 3.932, 11.382], [11.544, 0.891, 12.312], [3.125, 11.795, 3.197], [1.156, 1.845, 12.937], [14.604, 8.287, 13.948], [3.092, 13.642, 10.424], [14.463, 11.061, 4.354], [5.993, 0.039, 2.559], [10.989, 9.529, 0.121], [10.619, 10.189, 9.389], [5.766, 3.729, 7.074], [3.088, 2.704, 1.492], [13.788, 8.657, 7.004], [13.958, 1.838, 5.774], [12.187, 11.917, 0.841], [10.566, 3.982, 0.594], [10.679, 13.915, 7.873], [0.962, 13.861, 8.646], [2.42, 11.232, 11.572], [6.111, 14.322, 12.411], [12.824, 2.009, 14.517], [0.389, 2.077, 1.816], [14.562, 14.002, 5.147], [12.836, 5.01, 6.894], [1.822, 4.492, 7.467], [8.709, 10.718, 3.303], [12.022, 7.103, 8.593], [6.863, 13.377, 9.782], [2.149, 13.362, 6.131], [1.87, 14.01, 2.22], [8.641, 9.765, 7.561], [1.989, 7.825, 9.678], [2.493, 8.943, 5.741], [9.583, 13.913, 10.405], [9.131, 5.978, 2.047]]}}, "run_times": ["melt and quench on a learned NEP in LAMMPS, and an anneal on PET-MAD-S 1.6, 6 runs (98 to 102 atoms): 902 to 1,329 s each on 4 vCPUs (AMD EPYC).", "r²SCAN+rVV10 relaxation in VASP, 6 runs (98 to 102 atoms): 1,096 to 2,073 s each on 16 vCPUs (AMD EPYC).", "r²SCAN response to a field in VASP, with no result: 65 s on 16 vCPUs (Intel Xeon).", "r²SCAN+rVV10 elastic constants in VASP, 6 runs (98 to 102 atoms): 1,101 to 1,638 s each on 16 vCPUs (AMD EPYC, Intel Xeon).", "HSE06 levels in VASP, 4 runs (98 to 102 atoms): 207 to 236 s each on 16 vCPUs (AMD EPYC, Intel Xeon).", "r²SCAN optical spectrum in VASP, 4 runs (98 to 102 atoms): 561 to 854 s each on 16 vCPUs (AMD EPYC, Intel Xeon).", "r²SCAN response to a field in VASP, 3 runs (98 to 102 atoms): 2,673 to 5,907 s each on 16 vCPUs (AMD EPYC, Intel Xeon).", "r²SCAN+rVV10 force constants in VASP (98 atoms): 735 s on 16 vCPUs (AMD EPYC)."]}